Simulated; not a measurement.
{"formula": "Cu3NbO4", "space_group": "I-42m", "property": "Bader charges", "method": {"name": "r²SCAN, with Bader's analysis of the density", "program": "our DFT code", "known_error": "In our tests on over 100 crystals, our DFT code's and VASP's mean charges of an element differed by 0.01 e in the median, and by about 0.3 e at most, in perchlorates, where our DFT code's match a calculation with all the electrons."}, "notes": ["A Bader charge is not an oxidation state: in a salt it's usually smaller, and in an alloy it also counts how the atoms share the space.", "Our own script averages the atoms' charges, and gives any maximum of the density on a bond between two like atoms of a non-metal or metalloid to those atoms.", "Electrons between the atoms, as in an electride, count as an atom's unless the density has a maximum there.", "The remaining notes are on the crystal's structure and ground state.", "r²SCAN binds monovalent Cu in oxides too weakly against divalent Cu and the metal, by about 0.1 eV for each Cu atom in our test against measurement. So it makes Cu₂O unstable against CuO and Cu, though the real one is stable.", "r²SCAN puts Cu's and Ag's filled d levels too high, so such a compound's gap is typically 0.8 to 1.5 eV too narrow, and can close."], "values": {"mean_charges_e": {"Cu": 0.77, "Nb": 2.53, "O": -1.21}, "mean_basin_volumes_Å3": {"Cu": 12.5, "Nb": 11.5, "O": 12.5}}, "structure": {"cell": {"a": 4.65, "c": 9.142}, "sites": [["Cu", "2a", 0, 0, 0], ["Cu", "4d", 0, 0.5, 0.25], ["Nb", "2b", 0, 0, 0.5], ["O", "8i", 0.2347, 0.2347, 0.3816]], "relaxed_in": "r²SCAN", "starting_structure": "a calculated one from the Open Quantum Materials Database"}, "ground_state": {"method": "r²SCAN", "program": "our DFT code", "energy_above_hull_meV_per_atom": 206, "magnetic_order": "none"}, "run_times": {"this_property": ["Our DFT code, r²SCAN single point with Bader charges (8 atoms, 864 k-points): 25 s on 4 vCPUs (AMD EPYC)."]}}